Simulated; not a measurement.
{"formula": "Ca3GaN3", "space_group": "P2_1/c", "property": "refractive index and optical absorption", "method": {"name": "r²SCAN by independent particles, moved to HSE06's gap, without excitons, local fields, phonons or spin–orbit coupling", "program": "dft", "known_error": "In our tests on 54 crystals with direct gaps over 1.2 eV, it missed the refractive index measured below the gap by 3% on average, while Abbe numbers were about a quarter too high, and absorption near the edge was often only half the measured."}, "notes": ["The onsets share the error of HSE06's gap. In our tests on 150 semiconductors to which it gave 1 to 4 eV, HSE06 missed the measured gap by 0.3 eV on average, and was up to about 1 eV too narrow in ionic ones.", "The remaining notes are on the crystal's structure and ground state.", "The gap in r²SCAN is typically 20 to 30% too narrow, by our tests."], "caution": "The crystal's structure or ground state is in some doubt; see the notes after the results.", "structure": {"cell": {"a": 6.94, "b": 6.09, "c": 9.843, "beta": 93.51}, "sites": [["Ca", "4e", 0.0846, 0.1511, 0.149], ["Ca", "4e", 0.3482, 0.7281, 0.8044], ["Ca", "4e", 0.3803, 0.2192, 0.9267], ["Ga", "4e", 0.1639, 0.5987, 0.0594], ["N", "4e", 0.1031, 0.0334, 0.3754], ["N", "4e", 0.2639, 0.6096, 0.5249], ["N", "4e", 0.3543, 0.0711, 0.6695]], "relaxed_in": "r²SCAN", "starting_structure": "a guess, made by putting other elements into another crystal's structure, and relaxing or resizing it with learned potentials"}, "values": {"refractive_index_at_long_wavelengths": 2.31, "electronic_permittivity": 5.32, "refractive_index_at_589_nm": 2.42, "refractive_index_at_589_nm_by_polarisation": {"at 32° from c": 2.4, "at 36° from a": 2.43, "along b": 2.43}, "birefringence_at_long_wavelengths": 0.02, "birefringence_at_589_nm": 0.032, "abbe_number": 15, "onset_of_direct_absorption_at_1_per_μm_eV": 3.43, "onset_above_band_gap_eV": 0.07, "onset_of_direct_absorption_at_10_per_μm_eV": 4.05, "direct_absorption_at_589_nm_per_μm": 0, "efficiency_of_an_ideal_solar_cell_0.5_μm_thick_by_direct_absorption_percent": 1.5}, "ground_state": {"method": "r²SCAN", "program": "dft", "energy_above_hull_meV_per_atom": 16, "magnetic_order": "none"}, "notes_on_the_results": {"notes": ["Every transition is moved up by 0.57 eV, which makes the least direct gap 3.37 eV, as in HSE06. That is also its band gap, to within 0.02 eV.", "The transition across r²SCAN's least direct gap, at Γ, is allowed: its Kane energy 2|p|²/m is 3.48 eV, as a mean over polarisations. That is summed over the 2 transitions within about 0.03 eV of the lowest.", "Some polarisation reaches 1 per μm at 3.40 eV, and at 3.75 eV all of them do, a spread of 0.35 eV. The first polarisation lies perpendicular to the ab plane and the last at 15° from a, 73° apart.", "Up to 10 eV, the mean ε₂, smoothed by 0.1 eV, has peaks of 8.0 at 5.6 eV and 6.7 at 7.0 eV.", "The remaining notes are on the crystal's structure and ground state.", "The crystal lies 16 meV per atom above another structure of this formula, one from the Materials Project in space group P6_3/m."]}, "run_times": {"this_property": ["HSE06 single point with band energies (28 atoms, 24 k-points, bands at 7 k-points): 68 s on 16 vCPUs (AMD EPYC).", "r²SCAN single point with independent-particle optics (28 atoms, 48 k-points, 263 bands, k·p interpolation between the k-points): 54 s on 16 vCPUs (AMD EPYC).", "r²SCAN single point with independent-particle optics (28 atoms, 48 k-points, 1 k-point for the optics, 105 empty bands): 23 s on 16 vCPUs (AMD EPYC).", "Together these used 39 vCPU-minutes."]}}